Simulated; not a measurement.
{"step": "Mo(NH2)I* → MoI* + NH2*", "face": "β-Mo₂N(001)", "about": "Part of a network of reactions for the thermal atomic layer deposition of Mo2N on itself. The slab was cut from the crystal at rev-vdW-DF2's lattice (a = 4.244, c = 7.987 Å), and is 10.3 Å thick, with its lowest 67% of atoms held and Mo and N outermost. In rev-vdW-DF2 it had the lowest surface energy of 12 endings with the film's own formula, of 8 low-index faces that aren't polar, each in its smallest cell. In rev-vdW-DF2's tests of this slab with Cl, CO and an adatom, a finer k-mesh than the energies' moved an energy of adsorption by up to 0.03 eV (1.3%), a wider cell (where the site was the same) by 0.01 eV (0.4%), and more held layers by 0.01 eV (0.6%), where the percentages are of those energies' mean size. In rev-vdW-DF2 3.5% of the bulk crystal's phonon modes are imaginary, down to 125i cm⁻¹, so it may distort, though this slab didn't. By that functional's static energies this ending would take up more N wherever the film is stable, so a lone fragment here binds to a face that would probably be partly covered. Vibrations are taken on a rigid slab, so by the reduced mass the stretch of a bond to one of its N, other than H's, can be a quarter or more too low. The film is taken to be this form of the crystal, though it may grow in another, or be amorphous.", "method": "Plane-wave PAW DFT in our DFT code. rev-vdW-DF2 made the structures and vibrations, from starts that learned potentials proposed, and r²SCAN+rVV10, optB88-vdW and RPBE are single points on those structures. optB88-vdW is close kin to rev-vdW-DF2, so their agreement shows little, and RPBE has no dispersion, so it binds large fragments too weakly. A star marks what is adsorbed. Each fragment is alone in its cell on a clean face, where a film that grows is crowded and rough. Energies are electronic, with no zero-point energy unless they say so. The slab is Mo72N36, with its lowest 72 atoms held, in a cell of 1.08 nm² by 27.5 Å, with a dipole correction. Its k-mesh is 2×2 shifted for structures and 3×3 shifted for energies, which are extrapolated from a Gaussian smearing of 0.2 eV. Each energy had a search for lower electronic states. rev-vdW-DF2's also tested for a magnet, and the other methods have spin only where it found one. Wavenumbers are with the slab held still, so by the reduced mass the stretch of a bond to one of its atoms is too low, by up to about half where that atom is much the lighter. Reactants and products are each at their lowest found, and apart, from runs that aren't among those timed here. Atoms count as bonded within 1.22 times the sum of their covalent radii plus 0.1 Å, and hollows of different stacking aren't told apart.", "search": "The learned potential PET-MAD began 18 scans and 40 guesses with the bonds half made, and refined the lowest, which it also tried at 24 other places. Another learned potential climbed from 32 copies of the lowest tops. DFT tried 4 of the lowest paths, and a lower one may exist. Moves between sites and conformers are taken to be faster than the step. One calculator jumped between all these structures, which is the likely cause of any warning on its trajectory's energy.", "known_errors": ["Against 15 barriers of small molecules on Ru, Rh, Ir and NiAl, derived from measurements (three are those of functionals that match molecular beams, one of them RPBE), the mean absolute error was 0.41 eV (46% of the mean size) in rev-vdW-DF2, 0.50 (55%) in r²SCAN+rVV10, 0.35 (39%) in optB88-vdW and 0.16 (18%) in RPBE. On average rev-vdW-DF2 put the 7 from the gas 0.56 eV (77%) too low, the 5 splittings on the surface 0.29 eV (31%) too low and the 3 recombinations 0.28 eV (22%) too high. In rev-vdW-DF2, 29 differences between them of over 0.2 eV (0.87 on average) were 58% off, and 86% had the right sign. So rev-vdW-DF2 missed our pass mark (0.2 eV and 25%, with differences under 50% off and 85% right in sign). RPBE met it. Trends between faces are barely tested. No measured case had a halogen, a precursor or a large ligand, or was on Mo or a silicide.", "In all 26 whole reactions that were checked against tabulated enthalpies (of metal halides, carbonyls and RuO₄), all four methods put the way from the gaseous precursor to the film too far uphill, by a mean 1.6 to 1.9 eV a molecule (47% to 57% of the mean size). Their spread doesn't show this error, and how it's shared among the steps is unknown.", "A random 162 steps were searched again on PET-MAD alone, about three times as hard and from another seed. In rev-vdW-DF2 its top was over 0.1 eV lower (about 14% of a typical barrier) in 24, and that much higher in 11. Only 10 of the lower ones were converged saddles that lead to the products, and those were at most 0.5 eV lower.", "As a test of the program alone, VASP made r²SCAN+rVV10 single points on the same structures for 1099 steps of smaller fragments without spin. Its barriers differed from our DFT code's by a mean 0.004 eV (0.6% of their mean size), and by at most 0.03."], "outcome": "The top is a saddle that was converged on DFT's forces, with a negative curvature along its mode. DFT relaxations from its two sides gave the structures before and after it. Those could stop at 0.05 eV/Å, so either may be a shelf and no true minimum.", "top_above_the_reactants_eV": {"rev-vdW-DF2": 1.16, "r²SCAN+rVV10": 1.16, "optB88-vdW": 1.14, "RPBE": 1.19, "range": "0.05 eV, 4% of their mean size (0.02 eV without RPBE)"}, "reaction_energy_eV": {"rev-vdW-DF2": 0.72, "r²SCAN+rVV10": 0.75, "optB88-vdW": 0.76, "RPBE": 0.91, "range": "0.19 eV, 24% of their mean size (0.04 eV without RPBE)", "signs": "agree"}, "rates": {"about": "By transition-state theory, at kT/h over the highest in free energy of the top and the two sides, with no tunnelling, diffusion or count of equivalent paths. Where two fragments meet, a constant is per site, and is to be multiplied by both coverages. The adsorbate's atoms vibrate harmonically on a rigid slab, with imaginary modes and those under 50 cm⁻¹ raised to that, which understates the entropy of what is loosely bound.", "°C": [200, 300, 400], "forward": {"rev-vdW-DF2_zero_point_change_to_the_top_eV": -0.04, "rev-vdW-DF2_prefactor_over_the_top_at_300_°C_per_s": "9.4e+12", "log10_rate_constant_per_s": {"rev-vdW-DF2": [1.0, 3.1, 4.6], "r²SCAN+rVV10": [1.0, 3.1, 4.6], "optB88-vdW": [1.1, 3.2, 4.7], "RPBE": [0.6, 2.8, 4.3], "range": [0.5, 0.4, 0.4], "range_without_RPBE": [0.1, 0.1, 0.1]}}, "backward": {"rev-vdW-DF2_zero_point_change_to_the_top_eV": -0.03, "rev-vdW-DF2_prefactor_over_the_top_at_300_°C_per_s": "8.6e+12", "log10_rate_constant_per_s": {"rev-vdW-DF2": [8.6, 9.4, 9.9], "r²SCAN+rVV10": [8.9, 9.6, 10.2], "optB88-vdW": [9.2, 9.8, 10.3], "RPBE": [10.2, 10.7, 11.1], "range": [1.6, 1.3, 1.2], "range_without_RPBE": [0.6, 0.4, 0.4]}}}, "in_rev-vdW-DF2": {"apart": {"Mo(NH2)I*": "Mo to 4 Mo; I to 1 Mo; N to 1 Mo", "MoI*": "Mo to 3 Mo and 1 N; I to 2 Mo", "NH2*": "N to 2 Mo"}, "along_the_path": {"before": {"eV_against_the_top_on_the_structures_mesh": -1.15, "parting_Mo1–N3_Å": 2.09, "bonded": "Mo to 4 Mo; I to 1 Mo; N to 1 Mo"}, "top": {"eV_against_the_top_on_the_structures_mesh": 0.0, "parting_Mo1–N3_Å": 2.81, "bonded": "Mo to 4 Mo; I to 1 Mo; N to 2 Mo"}, "after": {"eV_against_the_top_on_the_structures_mesh": -0.41, "parting_Mo1–N3_Å": 3.6, "bonded": "Mo to 5 Mo; I to 1 Mo; N to 2 Mo"}}, "at_the_top": {"bonds_to_the_slab_Å": {"Mo1–Mo(s)": [2.25, 2.65, 2.92, 3.08], "I2–Mo(s)": [2.87], "N3–Mo(s)": [2.16, 2.48]}, "own_bonds_Å": {"Mo1–I2": 2.75, "N3–H4": 1.03, "N3–H5": 1.02}, "bader_charge_e": -0.65, "bader_charges_e": {"Mo1": 0.29, "I2": -0.44, "N3": -1.18, "H4": 0.34, "H5": 0.35}, "work_function_eV": {"clean": 4.15, "with_it": 3.96}, "d_band_centre_of_the_bonded_atoms_when_clean_eV": -0.29, "largest_move_of_a_slab_atom_Å": 0.32, "wavenumbers_cm-1": "200i 37 55 86 112 173 213 224 439 562 610 722 1467 3286 3417", "structure_Å": "Mo1 0.00 0.00 1.53; I2 1.47 -2.03 2.65; N3 -1.78 2.18 1.56; H4 -0.91 2.50 2.01; H5 -2.53 2.17 2.25; Mo(s) -1.63 -1.91 -0.25; Mo(s) 1.24 0.88 -0.13; Mo(s) -1.77 0.94 -0.22; Mo(s) 1.23 -2.01 -0.21; Mo(s) -1.74 3.83 -0.29"}}, "doubts": ["Some of these results are doubtful; see the notes after them."], "notes_on_the_results": {"doubts": ["Mo(NH2)I* had the program's warning on its electronic state: density in vacuum."]}, "run_times": ["a search for a fragment's poses with the learned potential PET-MAD (113 atoms): 595 s on 16 vCPUs (Intel Xeon).", "a search for a step's saddles with the learned potential PET-MAD (113 atoms): 632 s on 16 vCPUs (AMD EPYC).", "rev-vdW-DF2 search for a saddle and its ends in our DFT code, with the learned potential PET-MAD choosing the steps, 2 runs (113 atoms): 1,117 to 1,981 s each on 16 vCPUs (AMD EPYC, Intel Xeon).", "rev-vdW-DF2 relaxation of a slab in our DFT code (108 atoms): 56 s on 16 vCPUs (AMD EPYC).", "rev-vdW-DF2 single point on a slab in our DFT code, with a search for lower electronic states, 3 runs (108 to 113 atoms): 31 to 1,487 s each on 16 vCPUs (AMD EPYC, Intel Xeon).", "r²SCAN+rVV10 single point on a slab in our DFT code, with a search for lower electronic states, 2 runs (108 to 113 atoms): 227 to 511 s each on 16 vCPUs (AMD EPYC, Intel Xeon).", "optB88-vdW single point on a slab in our DFT code, with a search for lower electronic states, 2 runs (108 to 113 atoms): 94 to 95 s each on 16 vCPUs (Intel Xeon).", "RPBE single point on a slab in our DFT code, with a search for lower electronic states, 2 runs (108 to 113 atoms): 113 to 122 s each on 16 vCPUs (Intel Xeon).", "searches for saddles and their ends with a learned potential, and not DFT (113 atoms): 18 s on one shared H100.", "rev-vdW-DF2 force constants of an adsorbate by finite differences in our DFT code (113 atoms): 647 s on 16 vCPUs (AMD EPYC)."]}